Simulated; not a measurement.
{"formula": "TlTbS2", "space_group": "R-3m", "property": "relaxed structure and formation energy", "method": {"name": "r²SCAN+rVV10", "program": "our DFT code", "known_error": "On compounds with a large volume per atom in our tests, it missed measured formation enthalpies by 0.06 eV per atom and volumes by 1.7% on average. Its competing phases and elements may have used one too. Put on one zero, their energies agreed within 0.13 meV per atom in nine of ten, but about one magnetic run in fifty ended in another state."}, "notes": ["A learned potential took the relaxation's first steps, and DFT finished it. No distortion of lower symmetry was looked for, except any that an order of spins or orbitals brings, so the crystal may be unstable against one.", "The values with spin–orbit coupling rest on a further run, with no atom moved. All the others leave it out. In our tests on six compounds, our DFT code and VASP differed by 0.01 eV per atom on average in the coupling's effect on the formation energy.", "The hull is built from a list of measured and predicted phases of these elements, in the same method. Most of those were relaxed by a learned potential and then loosely by DFT, which in a few left the potential's cell as it was.", "Our list of phases has no other structure of this formula, so none was compared.", "Tb is calculated as trivalent, with its 4f electrons held in the core, so their moment and levels are left out. Its PAW file is pslibrary's, regenerated with an added f projector that was set by agreement with VASP.", "The gap in r²SCAN+rVV10 is typically 20 to 30% too narrow, by our tests.", "With spin–orbit coupling a gap in r²SCAN+rVV10 is usually too narrow, so it needn't be nearer the real one than the gap without.", "Its values with spin–orbit coupling are our DFT code's without it, plus the changes that VASP finds in r²SCAN, since our DFT code can't add it with our PAW files that hold 4f electrons in the core."], "values": {"formation_energy_eV_per_atom": -1.73, "energy_above_hull_meV_per_atom": 0, "band_gap_eV": 1.78, "gap_is_direct": false, "least_direct_gap_eV": 2.75, "density_g_per_cm3": 6.85, "volume_Å3_per_atom": 25.9, "magnetic_order_without_4f_moments": "none", "formation_energy_with_spin_orbit_eV_per_atom": -1.694, "band_gap_with_spin_orbit_eV": 1.67, "least_direct_gap_with_spin_orbit_eV": 2.7, "dimensions_of_bonding": 3, "is_polar": false, "nearest_neighbours_Å": {"Tb–S": 2.76, "Tl–S": 3.21}, "neighbours": {"Tl": "6 S at 3.21 Å [TlS₆ octahedron, angles 77 to 103°]", "Tb": "6 S at 2.76 Å [TbS₆ octahedron, angles 87 to 93°]", "S": "3 Tb at 2.76 Å and 3 Tl at 3.21 Å"}, "lowest_mixture_of_other_formulas": [{"formula": "Tl3TbS3", "space_group": "P2_1/m", "share_of_atoms": 0.583, "formation_energy_eV_per_atom": -1.174, "structure_is_from": "Alexandria"}, {"formula": "Tb2S3", "space_group": "Pnma", "share_of_atoms": 0.417, "formation_energy_eV_per_atom": -2.441, "structure_is_from": "the Materials Project"}], "energy_above_that_mixture_meV_per_atom": -29}, "structure": {"cell": {"a": 4.006, "c": 22.365}, "sites": [["Tl", "3a", 0, 0, 0], ["Tb", "3b", 0, 0, 0.5], ["S", "6c", 0, 0, 0.2337]], "relaxed_in": "r²SCAN+rVV10", "before_relaxation": {"source": "a calculated one from the Materials Project", "space_group": "R-3m", "cell": {"a": 4.032, "c": 22.478}, "sites": [["Tl", "3a", 0, 0, 0], ["Tb", "3b", 0, 0, 0.5], ["S", "6c", 0, 0, 0.2331]]}}, "notes_on_the_results": {"notes": ["The formation energy is relative to hcp Tl, hcp Tb (with weak ferromagnetic 5d moments in r²SCAN+rVV10; another order or stacking of that metal may lie slightly lower) and orthorhombic S₈.", "The relaxed crystal is itself among the listed phases, one from the Materials Project, and the Materials Project or the COD lists a sample in its space group.", "Formation energies here have false steps from one lanthanide to the next. The energy above the hull mostly cancels these steps. These calculations overstate the lanthanides' contraction. In our r²SCAN tests against measured cells, insulators' volumes were typically 2% too large with Pr or Nd and 1 to 2% too small with Dy to Tm, against 0.5% too large with Y, La or Lu.", "No moments survive from a start with parallel spins.", "The band gap is indirect, from the zone-boundary point k = (0, 0, 1.5) to a point near k = (0, 0.46, 1.04). The least direct gap lies at the zone-boundary point k = (0.5, 0, 0.5). Here k is in the reciprocal axes of the conventional cell.", "In VASP's r²SCAN, the gap with spin–orbit coupling is 1.72 eV, against 1.84 eV without it. Its band edges weren't searched for again with spin–orbit coupling, so its gap with that may be too wide."]}, "run_times": {"relaxation_and_ground_state": ["Our DFT code, r²SCAN+rVV10 single point (4 atoms, 100 k-points, spin-polarised): 7 s on 4 vCPUs (AMD EPYC).", "Our DFT code, r²SCAN+rVV10 relaxation, 2 runs (4 atoms): 7 s (100 k-points, 5 steps) and 11 s (400 k-points, 2 steps) on 4 vCPUs (AMD EPYC).", "Our DFT code, r²SCAN+rVV10 single point with band energies, 3 runs (4 atoms, 100 k-points): from 5 s (bands at 11 k-points) to 7 s (bands at 42 k-points) on 4 vCPUs (AMD EPYC), summing to 19 s."]}}